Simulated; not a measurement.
{"formula": "Li3Rh3GeO8", "space_group": "R-3m", "property": "electric field gradients and quadrupole couplings", "method": {"name": "r²SCAN", "program": "dft", "known_error": "In our tests on 74 crystals, 83 quadrupole couplings of various elements lay typically 10% from the measured ones, and within 25% four times in five, though small ones can be far off."}, "notes": ["The gradients are for atoms at rest. Vzz is the tensor's principal value of largest size. A coupling is the size of eQVzz/h, for the isotope's tabulated quadrupole moment Q (Stone, IAEA, INDC(NDS)-0833, 2021). A site's number counts its element's sites in the structure's order.", "The remaining notes are on the crystal's structure and ground state.", "In our tests on compounds of Rh, Ir, Pd, Pt or Au with oxygen or a halogen, the gap in r²SCAN was typically 30 to 50% narrower than HSE06's, which may itself be too wide."], "caution": "Some of these results are doubtful; see the notes after them.", "structure": {"cell": {"a": 5.975, "c": 14.434}, "sites": [["Li", "9d", 0.5, 0, 0.5], ["Rh", "9e", 0.5, 0, 0], ["Ge", "3a", 0, 0, 0], ["O", "6c", 0, 0, 0.2571], ["O", "18h", 0.1546, 0.8454, 0.0718]], "relaxed_in": "r²SCAN", "starting_structure": "a calculated one from the Alexandria database"}, "values": {"sites": {"Li": {"Vzz_1e21_V_per_m2": 0.078, "asymmetry": 0.66, "Vzz_axis": "at 55° to its shortest bond (to O)", "isotope": "7Li", "quadrupole_coupling_size_MHz": 0.076, "highest_NQR_line_MHz": 0.041}, "Rh": {"Vzz_1e21_V_per_m2": 2.64, "asymmetry": 0.82}, "Ge": {"Vzz_1e21_V_per_m2": 3.46, "asymmetry": 0.0, "isotope": "73Ge", "quadrupole_coupling_size_MHz": 16.4, "highest_NQR_line_MHz": 2.73}, "O1": {"Vzz_1e21_V_per_m2": -2.78, "asymmetry": 0.0, "isotope": "17O", "quadrupole_coupling_size_MHz": 1.72, "highest_NQR_line_MHz": 0.517}, "O2": {"Vzz_1e21_V_per_m2": -4.92, "asymmetry": 0.23, "isotope": "17O", "quadrupole_coupling_size_MHz": 3.05, "highest_NQR_line_MHz": 0.905}}}, "ground_state": {"method": "r²SCAN", "program": "dft", "energy_above_hull_meV_per_atom": 26, "magnetic_order": "none"}, "notes_on_the_results": {"notes": ["Where the asymmetry is near 1, Vzz's sign and axis say little."]}, "run_times": {"this_property": ["r²SCAN single point with electric field gradients (15 atoms, 7×7×7 k-mesh): 16 s on 4 vCPUs (Intel Xeon)."]}}